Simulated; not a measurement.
{"material": "W(110) on CaO(001) (rock salt structure)", "family": "metal films on oxides and halides", "design": {"metal": "W(110)", "substrate": "CaO(001)"}, "interface": "W(110) on CaO(001) (rock salt structure)", "metal_structure": "bcc", "model": "A clean film on a clean face, at 0 K. It is strained to a common cell with at least six of its atoms to a layer, and never to a smaller one or a multiple of that, even where the two lattices match, so it usually meets the face at many different sites. The work of adhesion is the work to part them, or twice the metal's surface energy if that is less. The contact angle follows from it by the Young–Dupré equation.", "method": "r²SCAN+rVV10 with PAW at 450 eV, in the DFT code. The learned potential PET-MAD searched for the face's reconstruction and the film's placing, and DFT relaxed the lowest that it found, with the ceramic's lower half held and the film's outer layers rigid. There is no dipole correction. Each material's crystal and surface energy, and an insulator's band edges, were calculated once beforehand, and aren't among this design's timed runs.", "check_against_measurements": {"summary": "The work of adhesion was compared with published wetting, mostly read at second hand (Harding 1970, Ogino 1973, Li 1992, Gladkikh 2015, and others). Nearly all is of liquid drops, whose works were divided by 0.78, the median ratio of the liquids' measured tensions to the calculated surface energies. On 46 pairs, changes were 0.73 J/m² off, against 0.84 for predicting none, but changes of substrate alone were no better than predicting none, and Fe, Co and Ni on silica came out about 1 J/m² too low. So the least change is supported only for a change of metal. A single contact angle, fitted to all pairs, does better, at 0.60. Pairs that reacted in the laboratory were left out, though some are allowed here, such as Ti on MgO. The angle was not scored, and the height and the barrier are unchecked. Three pairs that were found later, on Y₂O₃ and BaTiO₃, were missed by 0.4 to 0.6 J/m², and leave those figures nearly as they are. Only 16 of the listed crystals were compared, so the rest are unchecked, as are films of Sb, Bi and compounds.", "properties": {"work of adhesion": {"bar": "missed, with an error in a change of 0.73 J/m² where at most 0.45 was allowed, and 73% of signs right where 80% were needed", "least_change_taken_as_resolved": "0.8 J/m²"}}, "failed": {"a work of adhesion's change between two substrates": "an error in a change of 0.68 J/m², against a bar of 0.45 and 0.60 for predicting no change"}}, "caution": "Some of these results are doubtful; see the notes after them.", "work_of_adhesion_J_per_m2": 1.12, "work_to_part_J_per_m2": 1.12, "work_to_part_before_sides_relax_J_per_m2": 2.47, "work_to_part_by_PET_MAD_J_per_m2": 0.73, "given_back_as_sides_relax_J_per_m2": {"film": 0.69, "ceramic": 0.67}, "contact_angle_degrees": 136, "metal_surface_energy_J_per_m2": 3.91, "ceramic_surface_energy_mean_of_both_faces_J_per_m2": 0.93, "first_layer_above_highest_ceramic_atom_angstrom": 2.46, "first_layer_to_nearest_ceramic_atom": {"W–Ca": {"least_angstrom": 3.22, "mean_angstrom": 3.35, "film_atoms": 10, "film_atoms_near_the_least": 10, "near_means_within_angstrom": 0.35}, "W–O": {"least_angstrom": 1.94, "mean_angstrom": 3.36, "film_atoms": 10, "film_atoms_near_the_least": 2, "near_means_within_angstrom": 0.35}}, "in_the_top_angstrom_of_a_cell_of_the_bare_face": "1 Ca and 1 O", "area_angstrom2": 68.5, "film_principal_strains": [0.0143, -0.0437], "angle_as_laid_between_film_shortest_in_plane_bond_and_face_shortest_repeat_degrees": 7.1, "k_mesh": [4, 3, 1], "electron_barrier_with_HSE06_edges_eV": 2.17, "ceramic_HSE06_gap_on_its_mesh_eV": 5.31, "barrier_range_over_the_middle_atoms_eV": 0.74, "barrier_definition": "The bulk's HSE06 conduction edge, lined up on the electrostatic potential at the slab's middle atoms, less the slab's r²SCAN+rVV10 Fermi level. The range is the span of those atoms' line-ups. That span is between single sites of a thin, relaxed slab, and isn't the mean's error. In 173 test designs the innermost atoms alone moved the mean by at most about 0.25 eV.", "bulk_HSE06_and_r2SCAN_edges_seconds_on_16_CPUs": 8, "structure_relaxed_by_PET_MAD": {"cell_angstrom": [[3.38, 6.76, 0.0], [-6.76, 6.76, 0.0], [0.0, 0.0, 28.102]], "elements": ["Ca", "Ca", "Ca", "Ca", "Ca", "Ca", "O", "O", "O", "O", "O", "O", "Ca", "Ca", "Ca", "Ca", "Ca", "Ca", "O", "O", "O", "O", "O", "O", "Ca", "Ca", "Ca", "Ca", "Ca", "Ca", "O", "O", "O", "O", "O", "O", "Ca", "Ca", "Ca", "Ca", "Ca", "Ca", "O", "O", "O", "O", "O", "O", "W", "W", "W", "W", "W", "W", "W", "W", "W", "W", "W", "W", "W", "W", "W", "W", "W", "W", "W", "W", "W", "W", "W", "W", "W", "W", "W", "W", "W", "W", "W", "W", "W", "W", "W", "W", "W", "W", "W", "W"], "positions_angstrom": [[-1.69, 5.069, 5.5], [-1.69, 8.449, 5.5], [-1.69, 11.829, 5.5], [-5.07, 8.449, 5.5], [1.69, 5.069, 5.5], [1.69, 8.449, 5.5], [-3.38, 6.759, 5.522], [-3.38, 10.139, 5.522], [-3.38, 13.518, 5.522], [0.0, 3.379, 5.522], [0.0, 6.759, 5.522], [-0.0, 10.139, 5.522], [-3.38, 3.38, 7.859], [-3.38, 6.76, 7.859], [-3.38, 10.139, 7.859], [0.0, 0.0, 7.859], [0.0, 3.38, 7.859], [0.0, 6.76, 7.859], [-1.69, 5.07, 7.859], [-1.69, 8.45, 7.859], [-5.07, 5.07, 7.859], [-5.07, 8.45, 7.859], [1.69, 5.07, 7.859], [-1.69, 1.69, 7.859], [-1.686, 5.061, 10.256], [-1.679, 8.456, 10.275], [-5.071, 5.067, 10.204], [-5.068, 8.454, 10.205], [1.678, 5.066, 10.274], [-1.697, 1.701, 10.256], [-3.456, 6.762, 10.352], [-3.381, 10.142, 10.331], [0.075, 0.002, 10.352], [0.045, 3.339, 10.297], [-0.001, 6.762, 10.268], [-3.426, 3.426, 10.295], [-3.321, 3.282, 12.802], [-3.207, 6.731, 12.784], [-3.381, 10.142, 12.802], [-6.93, 6.796, 12.783], [-0.06, 3.481, 12.8], [0.002, 6.76, 12.729], [-1.693, 5.066, 12.494], [-1.71, 8.512, 12.535], [-5.145, 5.189, 13.298], [-4.989, 8.338, 13.297], [1.708, 5.02, 12.534], [-1.683, 1.703, 12.494], [-1.807, 12.078, 15.234], [-2.221, 9.431, 15.891], [-2.568, 6.737, 15.936], [0.535, 10.821, 15.932], [-4.169, 13.548, 15.937], [-4.518, 10.856, 15.889], [-4.94, 8.216, 15.234], [0.184, 8.118, 15.954], [-6.925, 12.17, 15.954], [-3.897, 16.226, 15.934], [-0.527, 12.863, 18.068], [-0.857, 10.162, 18.097], [-1.182, 7.443, 18.125], [-1.516, 4.738, 18.135], [-2.834, 14.181, 18.067], [-3.186, 11.498, 18.074], [-3.553, 8.787, 18.072], [-5.226, 15.548, 18.136], [-5.56, 12.842, 18.125], [-5.884, 10.122, 18.095], [-1.853, 12.17, 20.367], [-2.191, 9.466, 20.367], [-2.528, 6.762, 20.367], [0.513, 10.818, 20.367], [-4.218, 13.522, 20.367], [-4.556, 10.818, 20.367], [-4.894, 8.114, 20.367], [0.175, 8.114, 20.367], [-6.922, 12.17, 20.367], [-3.88, 16.226, 20.367], [-0.501, 12.846, 22.602], [-0.839, 10.142, 22.602], [-1.177, 7.438, 22.602], [-1.515, 4.735, 22.602], [-2.866, 14.198, 22.602], [-3.204, 11.494, 22.602], [-3.542, 8.79, 22.602], [-5.232, 15.55, 22.602], [-5.57, 12.846, 22.602], [-5.908, 10.142, 22.602]]}, "structure_relaxed_by_DFT": {"cell_angstrom": [[3.38, 6.76, 0.0], [-6.76, 6.76, 0.0], [0.0, 0.0, 28.102]], "elements": ["Ca", "Ca", "Ca", "Ca", "Ca", "Ca", "O", "O", "O", "O", "O", "O", "Ca", "Ca", "Ca", "Ca", "Ca", "Ca", "O", "O", "O", "O", "O", "O", "Ca", "Ca", "Ca", "Ca", "Ca", "Ca", "O", "O", "O", "O", "O", "O", "Ca", "Ca", "Ca", "Ca", "Ca", "Ca", "O", "O", "O", "O", "O", "O", "W", "W", "W", "W", "W", "W", "W", "W", "W", "W", "W", "W", "W", "W", "W", "W", "W", "W", "W", "W", "W", "W", "W", "W", "W", "W", "W", "W", "W", "W", "W", "W", "W", "W", "W", "W", "W", "W", "W", "W"], "positions_angstrom": [[-1.69, 5.069, 5.5], [-1.69, 8.449, 5.5], [-1.69, 11.829, 5.5], [-5.07, 8.449, 5.5], [1.69, 5.069, 5.5], [1.69, 8.449, 5.5], [-3.38, 6.759, 5.522], [-3.38, 10.139, 5.522], [-3.38, 13.518, 5.522], [0.0, 3.379, 5.522], [0.0, 6.759, 5.522], [0.0, 10.139, 5.522], [-3.38, 3.38, 7.859], [-3.38, 6.76, 7.859], [-3.38, 10.139, 7.859], [0.0, 0.0, 7.859], [0.0, 3.38, 7.859], [0.0, 6.76, 7.859], [-1.69, 5.07, 7.859], [-1.69, 8.45, 7.859], [-5.07, 5.07, 7.859], [-5.07, 8.45, 7.859], [1.69, 5.07, 7.859], [-1.69, 1.69, 7.859], [-1.685, 5.06, 10.242], [-1.678, 8.458, 10.265], [-5.07, 5.068, 10.204], [-5.069, 8.452, 10.205], [1.679, 5.062, 10.265], [-1.694, 1.699, 10.243], [-3.448, 6.76, 10.348], [-3.379, 10.14, 10.327], [0.069, 0.0, 10.348], [0.04, 3.338, 10.28], [0.0, 6.76, 10.243], [-3.42, 3.422, 10.28], [-3.306, 3.282, 12.768], [-3.188, 6.738, 12.765], [-3.378, 10.14, 12.782], [-6.95, 6.782, 12.766], [-0.071, 3.479, 12.768], [0.0, 6.76, 12.681], [-1.682, 5.064, 12.475], [-1.696, 8.508, 12.514], [-5.149, 5.189, 13.316], [-4.984, 8.334, 13.315], [1.698, 5.012, 12.515], [-1.697, 1.695, 12.475], [-1.818, 12.094, 15.253], [-2.225, 9.428, 15.869], [-2.577, 6.747, 15.927], [0.523, 10.821, 15.922], [-4.174, 13.537, 15.928], [-4.524, 10.855, 15.869], [-4.934, 8.19, 15.252], [0.182, 8.114, 15.924], [-6.931, 12.17, 15.924], [-3.892, 16.223, 15.922], [-0.537, 12.854, 18.034], [-0.862, 10.155, 18.059], [-1.18, 7.437, 18.082], [-1.52, 4.735, 18.089], [-2.833, 14.19, 18.035], [-3.187, 11.5, 18.034], [-3.563, 8.783, 18.034], [-5.229, 15.549, 18.089], [-5.568, 12.846, 18.082], [-5.887, 10.128, 18.06], [-1.853, 12.17, 20.328], [-2.191, 9.466, 20.328], [-2.529, 6.762, 20.328], [0.513, 10.818, 20.328], [-4.219, 13.522, 20.328], [-4.557, 10.818, 20.328], [-4.895, 8.114, 20.328], [0.175, 8.114, 20.328], [-6.923, 12.17, 20.328], [-3.881, 16.226, 20.328], [-0.501, 12.846, 22.563], [-0.839, 10.142, 22.563], [-1.177, 7.438, 22.563], [-1.515, 4.734, 22.563], [-2.867, 14.198, 22.563], [-3.205, 11.494, 22.563], [-3.543, 8.79, 22.563], [-5.233, 15.55, 22.563], [-5.571, 12.846, 22.563], [-5.909, 10.142, 22.563]]}, "notes_on_the_results": {"warnings": ["The ceramic's top, from which the height is taken, is at its highest O, and 0.70 Å above the bare face's. Of the atoms in its outer 1 Å, 2 of 6 O have risen by 0.72 Å, 5 of 6 Ca have risen by 0.15 to 0.16 Å and 2 of 6 O have sunk by 0.12 Å. The rest have kept their heights within 0.1 Å."]}, "run_times": ["search of a film's placings with PET-MAD (88 atoms): 73 s on 16 vCPUs (AMD EPYC).", "r²SCAN+rVV10 relaxation of a slab, 5 runs (40 to 88 atoms): 31 to 441 s each on 16 vCPUs (AMD EPYC, Intel Xeon).", "r²SCAN+rVV10 levels of a slab (88 atoms): 86 s on 16 vCPUs (AMD EPYC)."]}